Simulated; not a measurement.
{"formula": "Ca2VO3", "space_group": "P-3m1", "property": "band gap and magnetic moments under pressure", "method": {"name": "r²SCAN+U (U = 1 eV on V), from cells of slightly less and more volume with the shape and atoms relaxed, at 0 K", "program": "dft", "known_error": "In our tests of r²SCAN on nine mostly stiff crystals without moments, the gap's dE/d ln V was on average 1.0 eV from the measured one and its dE/dP 7 meV per GPa, though a soft crystal's error per GPa can be many times that, and those tests say nothing of a magnet's slopes."}, "notes": ["The remaining notes are on the crystal's structure and ground state.", "In our tests on oxides, the gap in r²SCAN with a U missed measured ones by 0.5 eV on average, and was about as often too wide as too narrow.", "r²SCAN+U can choose the wrong magnetic order, or give one to a crystal that really has none."], "caution": "The crystal's structure or ground state is in some doubt; see the notes after the results.", "structure": {"cell": {"a": 3.285, "c": 7.888}, "sites": [["Ca", "2d", "1/3", "2/3", 0.3215], ["V", "1a", 0, 0, 0], ["O", "1b", 0, 0, 0.5], ["O", "2d", "1/3", "2/3", 0.8547]], "relaxed_in": "r²SCAN+U (U = 1 eV on V)", "starting_structure": "a calculated one from the Open Quantum Materials Database"}, "values": {"gap_slope_with_pressure_meV_per_GPa": -16.2, "gap_slope_with_log_volume_eV": 2.22, "least_direct_gap_slope_with_log_volume_eV": 2.18, "log_moment_slope_with_log_volume": 0.23, "hydrostatic_bulk_modulus_GPa": 137}, "ground_state": {"method": "r²SCAN+U", "program": "dft", "energy_above_hull_meV_per_atom": 27, "band_gap_eV": 2.32, "magnetic_order": "antiferromagnetic"}, "notes_on_the_results": {"notes": ["With 2% less and more volume (steps of 0.02 in ln V), and the shape and atoms relaxed, in the same magnetic order, the pressure changes by +2.85 and −2.62 GPa, which is a bulk modulus of 137 GPa. Each 1% of volume changes a by 0.33% and c by 0.34%.", "The r²SCAN+U gap changes by −44 meV when squeezed and by +45 meV when stretched, so dE/d ln V is 2.22 eV and dE/dP is −16.2 meV per GPa.", "The least direct gap changes by −43 meV when squeezed and by +44 meV when stretched, so its dE/d ln V is 2.18 eV and its dE/dP is −15.9 meV per GPa.", "The integral of the spin density's size, which is 0.49 μB per atom, changes by −0.46% when squeezed and by +0.44% when stretched, so d ln m/d ln V is 0.23.", "The remaining notes are on the crystal's structure and ground state.", "The lowest calculated mixture of competing phases rests on the fitted energy of V, with which that metal's compounds are usually off by 0.1 eV for each of its atoms, and seldom by over 0.3. Alloys and other metal-rich compounds of V are left out in r²SCAN+U, and one of them might lower the mixture.", "A non-collinear magnetic order, of which none was calculated, is likely to be lower.", "In its magnetic order, a distortion shifts atoms by up to 0.03 Å, which is averaged out in the structure that is given."]}, "run_times": {"this_property": ["r²SCAN+U relaxation in a fixed cell, 7 runs (24 atoms, 150 k-points, spin-polarised): from 23 s (1 step) to 38 s (4 steps) on 16 vCPUs (AMD EPYC), summing to 3.3 min.", "r²SCAN+U single point with band energies, 3 runs (24 atoms, 150 k-points, bands at 58 k-points, spin-polarised): 28 to 39 s each on 16 vCPUs (AMD EPYC), summing to 1.7 min.", "Together these used 80 vCPU-minutes."]}}